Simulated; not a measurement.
{"film": "amorphous Sc₂O₃", "guest": "Cr", "method": "Plane-wave PAW r²SCAN, at Γ and 330 eV, with one added atom in a few amorphous cells. The cells were quenched by a learned potential, or built by bond switching with an assumed chemistry and annealed by one, and then relaxed by DFT.", "no_result": "During the searches the film partly crystallised in every cell, so there is no value for the glass.", "run_times": ["a relaxation of the film alone, in r²SCAN at the searches' cutoff, in the DFT code, 2 runs (105 atoms): 19 to 21 s each on 4 vCPUs (AMD EPYC).", "the guest's starting places, by geometry alone, 2 runs: 5 s each on 4 vCPUs (AMD EPYC 9755).", "relaxations with a learned potential, and not DFT, 20 runs (106 atoms): 3 to 16 s each on one shared H100.", "relaxations at each charge, in r²SCAN at the searches' cutoff, in the DFT code, 2 runs (106 atoms): 237 to 259 s each on one H100.", "further relaxations at one charge, in r²SCAN at the searches' cutoff, in the DFT code, 2 runs (106 atoms): 131 to 137 s each on one H100.", "a stretch of the search for hops, in r²SCAN at the searches' cutoff, in the DFT code, 5 runs (106 atoms): 700 to 3,066 s each on one H100.", "searches for saddles and their ends with a learned potential, and not DFT, 4 runs (106 atoms): 280 to 501 s each on one shared H100.", "saddles from proposed paths, in r²SCAN at the searches' cutoff, in the DFT code, 2 runs (106 atoms): 203 to 410 s each on one H100.", "bands that could complete a lower chain, in r²SCAN at the searches' cutoff, in the DFT code, 3 runs (106 atoms): 66 to 135 s each on one H100.", "relaxations at each charge, in r²SCAN at the searches' cutoff, in the DFT code, 7 runs (106 atoms): 514 to 3,540 s each on 4 vCPUs (AMD EPYC 9755).", "single points in r²SCAN, with the search for lower states, in the DFT code, 10 runs (105 to 106 atoms): 189 to 830 s each on 8 vCPUs (AMD EPYC 9755).", "single points in r²SCAN, then r²SCAN+rVV10, then PBEsol, with the search for lower states, in the DFT code, 14 runs (105 to 106 atoms): 90 to 652 s each on 8 vCPUs (AMD EPYC, AMD EPYC 9755).", "single points in HSE06, then DD-PBE0, with the search for lower states, in the DFT code, 12 runs (106 atoms): 26 to 49 s each on one H100.", "single points in HSE06, then DD-PBE0, with the search for lower states, in the DFT code, 2 runs (105 atoms): 17 to 23 s each on one H200.", "relaxations of the film with the guest taken out, in r²SCAN at the searches' cutoff, in the DFT code, 4 runs (105 atoms): 299 to 546 s each on 4 vCPUs (AMD EPYC 9755).", "the free atom in r²SCAN, in the DFT code (1 atoms): 26 s on 8 vCPUs (AMD EPYC).", "the free atom in r²SCAN+rVV10, in the DFT code (1 atoms): 35 s on 8 vCPUs (AMD EPYC).", "the free atom in PBEsol, in the DFT code (1 atoms): 19 s on 8 vCPUs (AMD EPYC).", "the free atom in HSE06, in the DFT code (1 atoms): 29 s on 8 vCPUs (AMD EPYC).", "the free atom in DD-PBE0, in the DFT code (1 atoms): 36 s on 8 vCPUs (AMD EPYC 9755).", "the guest's own crystal, relaxed in r²SCAN, in the DFT code (2 atoms): 11 s on 8 vCPUs (AMD EPYC).", "the guest's own crystal, relaxed in r²SCAN+rVV10, in the DFT code (2 atoms): 11 s on 8 vCPUs (AMD EPYC).", "the guest's own crystal, relaxed in PBEsol, in the DFT code (2 atoms): 16 s on 8 vCPUs (AMD EPYC)."]}